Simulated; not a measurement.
{"formula": "K2Pb(SeO4)2", "space_group": "R-3m", "property": "orbital make-up of the electronic states", "method": {"name": "r²SCAN, with Löwdin's projections of the states", "program": "our DFT code", "known_error": "In our tests on 61 crystals, our DFT code and VASP agreed within 0.05 eV on a centre and 1 point on a share nine times in ten, but another choice of orbitals often changes a share by 10 to 60% of itself, and typically moves a centre by 0.1 eV, or by 0.3 for an early metal's d and 0.7 for a metal's p."}, "notes": ["Our DFT code projects the states on free atoms' orbitals, made orthogonal by Löwdin's method, and our own script averages over energy, so counts and shares are approximate.", "A shell's centre is the mean energy of the middle 80% of its filled states, over all its element's atoms, and its marks are the means around their 10% and 90% points. Its count includes its share of the bonds, so a formally empty shell has one too.", "What a shell has below the lowest energy that is counted, as in the 2s bands of N, O and F, is left out, so its count can be short.", "Energies are from the valence-band top, and states are counted down to −12 eV, or −17 for K 3p and Pb 6s. A shell may have gaps between its marks, so its centre is a mean and needn't be a level. Weight in a distant band can pull a mark far out, and the centre too.", "The shares of the highest filled and the lowest empty state are means over any states that are degenerate with them. Those within 0.3 eV can differ, since a flatter band nearby can outweigh that state.", "These states are calculated without spin–orbit coupling, which would split Pb 6p and Se 4p.", "The remaining notes are on the crystal's structure and ground state.", "The gap in r²SCAN is typically 20 to 30% too narrow, by our tests.", "With spin–orbit coupling a gap in r²SCAN is usually too narrow, so it needn't be nearer the real one than the gap without."], "caution": "Some of these results are doubtful; see the notes after them.", "structure": {"cell": {"a": 5.699, "c": 21.149}, "sites": [["K", "6c", 0, 0, 0.1996], ["Pb", "3a", 0, 0, 0], ["Se", "6c", 0, 0, 0.4012], ["O", "6c", 0, 0, 0.3238], ["O", "18h", 0.1578, 0.8422, 0.5726]], "relaxed_in": "r²SCAN", "starting_structure": "a calculated one, made by putting other elements into a structure from the Materials Project or the Crystallography Open Database and relaxing it with the learned potential PET-OMat"}, "values": {"filled_shells": {"K 3p": {"electrons_per_atom": 6.0, "centre_eV": -11.08, "lower_mark_eV": -11.2, "upper_mark_eV": -10.8}, "Pb 6s": {"electrons_per_atom": 1.9, "centre_eV": -5.02, "lower_mark_eV": -6.7, "upper_mark_eV": -0.4}, "Pb 6p": {"electrons_per_atom": 0.8, "centre_eV": -2.97, "lower_mark_eV": -6.7, "upper_mark_eV": -1.7}, "Se 4p": {"electrons_per_atom": 1.4, "centre_eV": -5.27, "lower_mark_eV": -5.8, "upper_mark_eV": -4.3}, "O 2p": {"electrons_per_atom": 4.9, "centre_eV": -2.22, "lower_mark_eV": -5.8, "upper_mark_eV": -0.6}}, "shares_within_0.3_eV_of_the_valence_band_top_percent": {"O 2p": 81, "Pb 6s": 17, "the rest": 2}, "shares_within_0.3_eV_of_the_conduction_band_bottom_percent": {"Pb 6p": 28, "O 2p": 26, "Se 4p": 5, "the rest": 41}, "shares_of_the_highest_filled_state_percent": {"O 2p": 80, "Pb 6s": 18, "the rest": 2}, "shares_of_the_lowest_empty_state_percent": {"Pb 6p": 29, "O 2p": 22, "Se 4p": 7, "the rest": 43}}, "ground_state": {"method": "r²SCAN", "program": "our DFT code", "energy_above_hull_meV_per_atom": 0, "magnetic_order": "none"}, "notes_on_the_results": {"notes": ["The highest energy at which K 3p holds most of the states is −10.87 eV, and the next band begins 0.95 eV above that.", "The rest of the states lies in shells that aren't named, such as most elements' outer s, or in no orbital, as between the atoms. At the conduction-band bottom it is so large that the named shells are a poor description. Most metals' empty p shells aren't projected on, so their neighbours' counts and shares take in part of that weight."]}, "run_times": {"this_property": ["Our DFT code, r²SCAN single point with density of states (13 atoms, 5×5×5 k-mesh, 12×12×12 k-mesh for the density of states): 12 s on 16 vCPUs (AMD EPYC)."]}}